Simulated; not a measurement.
{"formula": "CrPt5As", "space_group": "P4/mmm", "property": "magnetic moments under pressure", "method": {"name": "r²SCAN, from cells of slightly less and more volume with the shape and atoms relaxed, at 0 K", "program": "dft", "known_error": "In our tests of r²SCAN on three strongly magnetic metals, the net moment's fall with pressure was within 12% of the measured one in two of them, but three times too small in YFe₂, and in 29 crystals whose d ln m/d ln V was 1 or more, another meta-GGA found no magnetic order in half, and typically differed by a factor of two in the rest."}, "notes": ["The values leave out spin–orbit coupling.", "The remaining notes are on the crystal's structure and ground state.", "r²SCAN puts the magnetic metals Cr, Fe and Co too low in energy beside many of their compounds, so one that has been made can seem unstable, most of all where that element is among its competing phases.", "r²SCAN can give a metal moments that are too large, or that the real one lacks, and can choose the wrong order."], "caution": "Some of these results are doubtful; see the notes after them.", "structure": {"cell": {"a": 3.929, "c": 7.141}, "sites": [["Cr", "1a", 0, 0, 0], ["Pt", "1c", 0.5, 0.5, 0], ["Pt", "4i", 0, 0.5, 0.2764], ["As", "1d", 0.5, 0.5, 0.5]], "relaxed_in": "r²SCAN", "starting_structure": "a calculated one from the Alexandria database"}, "values": {"log_moment_slope_with_log_volume": 0.4, "hydrostatic_bulk_modulus_GPa": 213}, "ground_state": {"method": "r²SCAN", "program": "dft", "energy_above_hull_meV_per_atom": 18, "magnetic_order": "ferromagnetic"}, "notes_on_the_results": {"notes": ["With 2% less and more volume (steps of 0.02 in ln V), and the shape and atoms relaxed, in the same magnetic order, the pressure changes by +4.48 and −4.02 GPa, which is a bulk modulus of 213 GPa. Each 1% of volume changes a by 0.29% and c by 0.42%.", "The integral of the spin density's size, which is 0.57 μB per atom, changes by −0.82% when squeezed and by +0.80% when stretched, so d ln m/d ln V is 0.40. The net moment changes by −0.016 and +0.014 μB per formula unit.", "Its elastic constants didn't settle whether the structure is mechanically stable, and these results are for it with its symmetry kept."]}, "run_times": {"this_property": ["r²SCAN relaxation in a fixed cell, 5 runs (7 atoms, 810 k-points, spin-polarised): from 18 s (1 step) to 34 s (3 steps) on 16 vCPUs (Intel Xeon), summing to 2.0 min."]}}